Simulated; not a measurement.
{"formula": "AcScF6", "space_group": "R-3", "property": "point defect", "of": {"defect": "interstitial H"}, "method": {"name": "r²SCAN supercell at one k-point, searched from several starting structures in PBEsol, relaxed in VASP, given its energies by single points in our DFT code, corrected for its size, and set against HSE06's band edges", "program": "VASP 6.6.1 for the supercells' structures, with our DFT code for their energies, our DFT code for the band edges and the permittivity, and pydefect 0.10.1 for the correction", "known_error": "Hydrogen's levels were 0.07 eV from measured ones on average in eight semiconductors, though in wide gaps it came out deep where a shallow state is also seen; formation energies were 0.5 eV off for Schottky and Frenkel pairs, nearly all in halides, and a like calculation of neutral oxygen vacancies was 0.8 eV off. All those tests but the oxygen vacancies' had VASP's energies for the supercells, and not our DFT code's. The cells weren't relaxed again in our DFT code, which would usually change the energies only slightly."}, "notes": ["Charges from +1 to −1 were calculated, in a supercell of 48 atoms whose images lie 10.6 Å apart. There, at one mean-value k-point, away from Γ, VASP relaxed ten defect structures with PBEsol, and then, with r²SCAN, the best at each charge that the defect held. A relaxation stops, often at its first step in the second functional, once it is predicted to gain under 4 meV more in the first or 8 meV in the second, and that gain is counted. One that runs out of steps may have up to 50 meV left. The size correction (after Kumagai and Oba) uses a static permittivity of 6.7 to 7.2 by axis.", "Only its likeliest places were calculated, so a lower one may have been missed. Only the nearest neighbours are listed, so longer bonds may be left out. HSE06 often makes so wide a gap too narrow, by a few tenths of an eV or, in the widest, by over 2 eV, so levels may lie further from one edge or both than is given, and one just inside the true gap may be missed. The edges' error also passes into the formation energies of charged states, and of those with a shallow or localised carrier.", "The remaining notes are on the crystal's structure and ground state.", "The gap of a halide in r²SCAN is typically 25 to 35% too narrow, by our tests."], "caution": "Some of these results are doubtful; see the notes after them.", "structure": {"cell": {"a": 6.074, "c": 15.434}, "sites": [["Sc", "3a", 0, 0, 0], ["Ac", "3b", 0, 0, 0.5], ["F", "18f", 0.0327, 0.4415, 0.7424]], "relaxed_in": "r²SCAN", "starting_structure": "a calculated one from the Alexandria database"}, "values": {"host_band_gap_eV": 9.04, "stable_charges": [1, -1], "transition_levels": [{"charges": "+1/-1", "above_valence_band_eV": 6.25, "below_conduction_band_eV": 2.79}], "formation_energy_with_fermi_level_at_valence_band_top_eV": {"+1": -3.93, "0": 2.97, "-1": 8.56}, "formation_energy_with_fermi_level_in_mid_gap_eV": 0.59, "growth_for_these_energies": {"favours_the_defect": "most", "chemical_potentials_from_elements_at_0_K_eV": {"H": -0.71}, "in_equilibrium_with": ["H₂ gas at 1000 K and 1 bar"]}}, "ground_state": {"method": "r²SCAN", "program": "our DFT code", "energy_above_hull_meV_per_atom": 115, "magnetic_order": "none"}, "notes_on_the_results": {"notes": ["Aligned by the mean electrostatic potential, HSE06's valence-band top lies 1.04 eV below r²SCAN's, and its conduction-band bottom 0.19 eV above r²SCAN's, whose gap is 7.80 eV with the supercell's settings. These values leave out spin–orbit coupling, which narrows the ground state's gap by 0.09 eV. Unless it is said below, a deep level stays put while those edges move, so its depth changes by that edge's shift.", "The formation energies and levels are from single points in our DFT code with r²SCAN, at the same k-point, on the structures that VASP relaxed: the perfect cell's and the defect's at charges of +1, 0 and −1. The elements' energies are our DFT code's too, as the chemical potentials are. The structures, the spins and the orbitals that decide which states count are VASP's. So are r²SCAN's own gap and band edges above.", "The level (+1/−1) takes more than one electron at once (negative U), and there the charge 0 lies 0.65 eV higher.", "At a charge of +1, it has 2 F at 1.16 Å, and 2 F atoms have moved 0.7 Å towards it. At a charge of −1, it has 1 Sc at 2.14 Å, 2 F at 2.44 to 2.47 Å and 2 Ac at 2.76 to 2.85 Å, and one F atom has moved 1.1 Å away from it.", "At a charge of −1 at least one starting structure didn't settle, or rearranged the whole cell, and is left out.", "H₂ is taken as no richer than at 1000 K and 1 bar, and all else is at 0 K. Steam and hydrogen's other gaseous compounds are counted only as solids at 0 K, so in a crystal that hydrogen reduces easily the true formation energy is higher. With the Fermi level less than 3.93 eV above the valence-band top, or less than 0.48 eV below the conduction-band bottom, its energy is below zero, so it would form until it had pushed the Fermi level back."]}, "run_times": {"this_property": ["Our DFT code, r²SCAN single point, 5 runs: from 4 s (8 atoms, 4×4×4 k-mesh) to 3.6 min (49 atoms, 1 k-point, spin-polarised) on 4 vCPUs, summing to 10 min.", "Our DFT code, HSE06 single point with band energies (8 atoms, 3×3×3 k-mesh, bands at 4 k-points): 77 s on 16 vCPUs (Intel Xeon).", "Our DFT code, r²SCAN single point with band energies (8 atoms, 5×5×5 k-mesh, bands at 4 k-points): 10 s on 4 vCPUs (AMD EPYC).", "Our DFT code, r²SCAN DFPT Γ-point phonons, permittivity and Born charges with their ground state (8 atoms, 4×4×4 k-mesh): 92 s on 16 vCPUs (Intel Xeon).", "pydefect, finite-size charge corrections, 10 runs: 2 to 3 s each on 4 vCPUs, summing to 21 s.", "Its runs, timed or not, include those on the perfect crystal, and any on an element, but not those behind its hull of competing phases."]}}